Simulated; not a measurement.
{"formula": "LaScGe", "space_group": "I4/mmm", "property": "vacancy", "of": {"defect": "Sc vacancy", "charge": 0}, "method": {"name": "r²SCAN supercell, relaxed in a fixed cell", "program": "dft", "known_error": "In 25 pure metals the vacancy's energy was 0.3 eV from the measured one on average and up to 1.1 eV off; no alloy or metallic compound was checked, and of magnetic compounds only two oxides, whose O vacancies were 0.3 and 0.9 eV too high."}, "notes": ["It is in a ferromagnetic supercell of 54 atoms that repeats every 12.4 Å.", "In the compound the chemical potential of Sc is at most its element's, and wherever it is lower, the vacancy costs less by as much.", "The remaining notes are on the crystal's structure and ground state.", "r²SCAN can give a metal moments that are too large, or that the real one lacks, and can choose the wrong order."], "caution": "Some of these results are doubtful; see the notes after them.", "values": {"formation_energy_with_its_atom_put_in_its_element_eV": 1.41, "the_same_with_no_atom_moved_eV": 2.2, "element_as": "hcp Sc (space group P6_3/mmc, ferromagnetic in r²SCAN, unlike the real metal; the moments lower that metal by about 40 meV per Sc atom)", "change_of_net_moment_muB": -3.1}, "structure": {"cell": {"a": 4.371, "c": 16.376}, "sites": [["La", "4e", 0, 0, 0.1771], ["Sc", "4c", 0, 0.5, 0], ["Ge", "4e", 0, 0, 0.382]], "relaxed_in": "r²SCAN", "starting_structure": "a calculated one from the Materials Project"}, "ground_state": {"method": "r²SCAN", "program": "dft", "energy_above_hull_meV_per_atom": 0, "magnetic_order": "ferromagnetic"}, "notes_on_the_results": {"notes": ["Relaxing moves the nearest atoms: 4 Ge by 0.16 Å outwards; 4 Sc by 0.37 Å inwards.", "One Sc lies 8.2 Å away, about as far as the supercell reaches, yet its bond to one Sc, which is 6.2 Å from the defect, goes from 3.09 to 3.23 Å. So the distortion may be that of the defect and its copies together, and a lone one's may differ. A learned potential (PET-OMat) gave DFT its first guess, and found no other low minimum by pushing the atoms around this vacancy. From the undistorted crystal, DFT reached the same energy."]}, "run_times": {"this_property": ["The learned potential PET-OMat, relaxations of a supercell with a vacancy (53 atoms, 1 defect position): 43 s on 16 vCPUs (AMD EPYC).", "r²SCAN relaxation in a fixed cell, 3 runs (16 k-points, spin-polarised): from 82 s (54 atoms, 4 steps) to 2.6 min (53 atoms, 6 steps) on 16 vCPUs (AMD EPYC), summing to 5.9 min.", "r²SCAN single point, 3 runs (spin-polarised): from 13 s (6 atoms, 1,125 k-points) to 6.2 min (53 atoms, 5×5×5 k-mesh) on 16 vCPUs (AMD EPYC), summing to 7.8 min.", "r²SCAN single point (6 atoms, 144 k-points, spin-polarised): 11 s on 4 vCPUs (AMD EPYC).", "Together these used 3.8 vCPU-hours.", "Its runs, timed or not, include those on the perfect crystal, but not any shared ones behind its element's energy."]}}